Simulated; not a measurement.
{"material": "amorphous SiO₂/largely crystalline HfO₂ with an oxide layer of 50% Mg and 50% Po, at 10.9×10¹⁴ cations/cm²", "family": "thinner and thicker dipole layers between amorphous silica and largely crystalline hafnia", "design": {"dopant": "Mg", "codopant": "Po", "share": 50, "cations": 12}, "added_cations_1e14_per_cm2": {"Mg": 5.44, "Po": 5.44}, "method": "Learned potentials made this structure. NEP89 quenched the two films, and PET-MAD relaxed them, and then, with every mass set to 25 u, melted the middle of the stack at 5000 K, held it at 3200 K for 4.5 ps, cooled it to 1400 K in 9 ps and then to 100 K, and relaxed it. r²SCAN at 500 eV (PAW, Γ point, dipole correction) then relaxed it for up to 12 steps, towards 0.12 eV/Å. Atoms tagged 0 stayed where the potentials put them, and those tagged 2 moved as one body. The undoped stacks' and crystalline oxides' values were calculated beforehand in the DFT code, with the same PAW files. A threshold shift is the vacuum step of a blank, which is the same stack with a layer of HfO₂, less this stack's. The blank's layer has as many cations as this one. What HSE06 adds to the blank is taken from a blank with eight. No cell was tested for whether bonds still join the silica to the hafnia.", "check_against_measurements": "At this dose the method failed its check. With La, Al and Y, mean shifts from the blank were 0.37 V off, where predicting no shift gives 0.29, though the three came out in the measured order. From the stack with no layer, which wasn't the check's zero, they were 0.20 V off. The measured values were interpolated or scaled from other doses, and the other elements and quantities are unchecked at this one. Measured with Mg alone, in other stacks: −0.2 V (Ritzenthaler et al., ICICDT 2015) and −0.5 V (Sato et al., VLSI Symposium 2008), both at unknown doses. No measured shift was compared for Po.", "limits": "There is no silicon channel, gate metal or fixed charge, and the layer was put at the interface by hand. The potentials have no explicit long-range electrostatics. PET-MAD's energies favour large dipoles more than r²SCAN's do, so it probably exaggerates differences between layers. The slab's free faces can set its gap. The melt's height is fixed by an assumed volume for each oxide, which the added thickness mostly repeats.", "note": "This is one small glass. Its step scatters from glass to glass by 0.6 to 1.2 V, depending on the layer, so only the mean of many is a prediction. A state's shares are as the DFT code divides it among the atoms, and another division would give other shares.", "zero_of_the_shifts": "The blank only adds HfO₂ to HfO₂, which should shift nothing, yet its vacuum step lies 0.41 ± 0.05 V from that of the stack with no layer, for an unknown cause. So the zero of these shifts is unsure by about that much, and those from the blank were mostly more negative than the measured ones.", "threshold_shift_of_all_cells_V": {"mean": -0.661, "standard_error": 0.072, "cells": 127, "mean_from_the_stack_with_no_layer": -0.252}, "r2SCAN": {"vacuum_step_hafnia_less_silica_eV": -0.851, "slab_gap_eV": 2.744, "highest_filled_state_shares": {"O": 0.87, "Si": 0.01, "Hf": 0.02, "Mg": 0.0, "Po": 0.09}, "lowest_empty_state_shares": {"O": 0.46, "Si": 0.02, "Hf": 0.0, "Mg": 0.01, "Po": 0.51}, "threshold_shift_V": -0.295, "largest_force_left_eV_per_angstrom": 0.19, "dopants": {"Mg": {"effective_coordination_number": 4.5, "oxygen_bond_angstrom": 2.037, "share_of_its_oxygens_on_Si": 0.46, "share_of_its_oxygens_on_Hf": 0.65}, "Po": {"effective_coordination_number": 3.88, "oxygen_bond_angstrom": 2.1, "share_of_its_oxygens_on_Si": 0.32, "share_of_its_oxygens_on_Hf": 0.55}}, "Si_O_Si_bridges": 39, "oxygens_on_one_Si": 18, "O_O_bonds": 0}, "structure_from_the_learned_potentials": {"cell_angstrom": [10.5, 10.5, 30.0], "elements": "O Si Si O O Si Si O O Si O O Si O O O O O Si O O O O O O O O O Si O O Si O O O Si Si O O O Si O O O Si O O Si O O Si Si Si O Si O O O O Si O O Si Si Si O Si Si O O O O O O Hf O Hf Hf O O O O Hf Hf O Hf O O O O O O Hf Hf O O Hf Hf O O Hf O O Hf Hf O O O O Hf Hf O O Hf O O Hf O O O O O Hf O O Hf O Hf O Hf O O O O Hf O O O Hf O O O O Hf Mg Mg Po O O O Mg O O Po O O O O O O O O Po O O O Mg O O Mg Po Po Mg Po", "tags": "011101000001011010001111010101010000000011110111101000111001010111011001112211222121221112221211221122122221111211211122121212111222221211221121111111111111111111111111111111", "positions_angstrom": [[0.079, 10.281, 7.748], [8.711, 3.602, 16.012], [3.861, 5.589, 11.433], [0.694, 3.484, 9.866], [1.404, 2.57, 7.544], [7.109, 3.688, 9.105], [5.028, 10.358, 7.112], [2.867, 2.865, 5.434], [10.083, 4.404, 7.767], [9.795, 4.608, 6.156], [2.537, 8.238, 8.516], [6.971, 5.31, 9.072], [1.362, 2.436, 5.922], [8.464, 7.775, 11.72], [4.11, 1.742, 11.289], [9.0, 10.304, 5.589], [6.119, 7.951, 9.85], [5.268, 10.115, 8.691], [1.043, 3.939, 8.344], [8.203, 4.44, 5.805], [8.719, 9.266, 9.531], [4.216, 9.533, 10.934], [9.865, 1.088, 9.937], [0.862, 9.219, 10.107], [4.459, 1.349, 6.808], [10.294, 10.068, 12.414], [0.972, 0.906, 5.532], [2.198, 0.107, 12.015], [0.024, 10.211, 6.11], [2.903, 3.295, 16.719], [4.045, 9.175, 6.579], [5.295, 2.832, 11.5], [6.815, 3.069, 7.588], [0.403, 8.743, 5.589], [2.076, 5.134, 7.949], [9.358, 0.05, 8.8], [3.682, 5.298, 8.171], [0.218, 3.483, 5.395], [10.279, 6.094, 5.706], [7.656, 1.917, 5.469], [3.803, 0.266, 11.892], [7.998, 3.158, 17.42], [7.665, 5.409, 12.378], [5.747, 1.887, 15.514], [0.621, 7.326, 6.329], [3.898, 5.465, 9.787], [4.411, 6.88, 12.186], [5.651, 9.532, 10.158], [6.648, 10.319, 11.106], [2.228, 7.192, 6.118], [1.104, 9.486, 11.684], [4.264, 2.882, 6.28], [7.805, 0.562, 6.334], [8.265, 0.832, 7.879], [9.87, 2.655, 10.415], [5.994, 3.02, 10.066], [4.68, 4.282, 12.002], [6.435, 10.212, 6.33], [4.238, 3.925, 7.537], [1.112, 6.484, 11.774], [4.31, 6.599, 7.417], [0.87, 6.667, 10.177], [3.308, 7.849, 7.127], [0.156, 5.544, 17.418], [1.11, 7.917, 9.169], [8.544, 3.314, 9.773], [7.058, 3.302, 6.017], [8.712, 6.505, 12.799], [1.466, 8.012, 12.335], [5.545, 3.432, 5.4], [0.199, 7.421, 7.914], [9.923, 2.574, 12.027], [4.149, 5.616, 18.82], [4.443, 8.507, 18.842], [4.146, 3.672, 23.079], [0.264, 3.675, 24.553], [10.05, 1.35, 13.55], [8.236, 7.228, 19.237], [5.561, 5.427, 22.596], [3.031, 5.422, 22.791], [2.706, 0.171, 24.601], [8.199, 0.511, 13.414], [6.809, 1.921, 24.179], [8.161, 3.698, 19.429], [8.283, 5.422, 22.791], [6.81, 8.921, 24.179], [1.571, 10.445, 20.317], [4.716, 0.211, 20.843], [10.489, 9.896, 15.506], [7.955, 7.17, 24.603], [5.514, 3.675, 24.551], [5.558, 1.925, 22.594], [5.595, 5.477, 20.467], [1.56, 8.92, 24.181], [1.52, 3.687, 20.022], [7.052, 9.197, 19.318], [1.56, 5.421, 24.182], [4.147, 7.172, 23.08], [9.646, 7.134, 20.92], [6.209, 2.533, 12.801], [1.56, 1.921, 24.179], [0.264, 0.175, 24.552], [4.212, 3.756, 20.91], [9.397, 3.672, 23.079], [9.396, 7.174, 23.079], [0.264, 7.176, 24.555], [0.309, 1.926, 22.596], [0.111, 7.065, 16.784], [10.079, 1.415, 18.613], [3.101, 3.754, 18.679], [6.289, 9.158, 17.091], [3.032, 8.921, 22.791], [7.84, 0.191, 17.258], [8.526, 0.131, 19.223], [7.956, 0.171, 24.602], [9.712, 5.522, 18.768], [0.694, 1.816, 20.304], [2.594, 1.787, 19.052], [2.705, 7.169, 24.604], [3.032, 1.924, 22.79], [7.284, 1.721, 19.557], [8.282, 8.923, 22.791], [6.314, 0.743, 14.047], [2.706, 3.671, 24.605], [5.132, 0.318, 17.873], [9.396, 0.173, 23.078], [2.761, 0.465, 16.261], [5.471, 2.16, 20.452], [9.574, 0.219, 20.975], [4.145, 0.173, 23.078], [5.514, 0.176, 24.552], [0.311, 5.426, 22.597], [8.282, 1.923, 22.789], [5.513, 7.175, 24.555], [0.48, 8.775, 20.472], [0.31, 8.925, 22.595], [9.647, 8.881, 18.96], [1.698, 5.277, 17.865], [6.811, 5.421, 24.181], [5.561, 8.925, 22.596], [4.361, 7.116, 21.047], [7.701, 4.501, 15.164], [7.956, 3.671, 24.604], [5.471, 8.755, 20.551], [9.628, 0.775, 16.633], [6.32, 1.927, 17.383], [3.153, 0.017, 18.239], [10.071, 4.461, 16.379], [1.305, 1.898, 14.352], [7.163, 5.413, 19.059], [8.4, 9.839, 11.728], [9.223, 2.211, 15.306], [1.758, 7.473, 19.688], [7.922, 7.126, 9.72], [10.283, 6.022, 12.549], [5.035, 2.946, 18.628], [8.696, 7.124, 14.31], [7.506, 7.527, 17.293], [6.832, 7.174, 20.706], [2.296, 5.424, 11.937], [2.45, 7.356, 15.123], [5.62, 6.108, 14.641], [3.045, 7.14, 17.994], [4.455, 0.2, 13.372], [9.592, 3.535, 20.826], [6.75, 3.762, 20.868], [7.348, 6.419, 15.627], [6.329, 9.492, 15.137], [4.715, 7.919, 16.463], [6.432, 4.501, 13.56], [4.424, 7.71, 14.334], [0.377, 8.001, 14.943], [0.338, 5.265, 20.558], [3.18, 2.103, 15.137]]}, "structure_after_r2SCAN": {"cell_angstrom": [10.5, 10.5, 30.0], "elements": "O Si Si O O Si Si O O Si O O Si O O O O O Si O O O O O O O O O Si O O Si O O O Si Si O O O Si O O O Si O O Si O O Si Si Si O Si O O O O Si O O Si Si Si O Si Si O O O O O O Hf O Hf Hf O O O O Hf Hf O Hf O O O O O O Hf Hf O O Hf Hf O O Hf O O Hf Hf O O O O Hf Hf O O Hf O O Hf O O O O O Hf O O Hf O Hf O Hf O O O O Hf O O O Hf O O O O Hf Mg Mg Po O O O Mg O O Po O O O O O O O O Po O O O Mg O O Mg Po Po Mg Po", "tags": "011101000001011010001111010101010000000011110111101000111001010111011001112211222121221112221211221122122221111211211122121212111222221211221121111111111111111111111111111111", "positions_angstrom": [[0.079, 10.281, 7.748], [8.576, 3.302, 15.867], [3.888, 5.485, 11.394], [0.694, 3.491, 9.869], [1.404, 2.57, 7.544], [7.108, 3.624, 9.118], [5.028, 10.358, 7.112], [2.867, 2.865, 5.434], [10.083, 4.404, 7.767], [9.795, 4.608, 6.156], [2.537, 8.238, 8.516], [6.976, 5.251, 9.103], [1.362, 2.436, 5.922], [8.358, 7.435, 11.428], [4.008, 1.625, 11.165], [9.0, 10.304, 5.589], [5.989, 7.852, 9.691], [5.268, 10.115, 8.691], [1.043, 3.939, 8.344], [8.203, 4.44, 5.805], [8.643, 9.302, 9.54], [3.996, 9.43, 10.771], [9.93, 1.077, 9.908], [0.753, 9.103, 10.077], [4.459, 1.349, 6.808], [10.16, 9.819, 12.364], [0.972, 0.906, 5.532], [2.026, 0.054, 11.92], [0.024, 10.211, 6.11], [2.632, 2.831, 16.644], [4.045, 9.175, 6.579], [5.219, 2.681, 11.413], [6.815, 3.069, 7.588], [0.403, 8.743, 5.589], [2.076, 5.134, 7.949], [9.358, 0.05, 8.8], [3.682, 5.298, 8.171], [0.218, 3.483, 5.395], [10.279, 6.094, 5.706], [7.656, 1.917, 5.469], [3.634, 0.16, 11.76], [7.858, 2.807, 17.245], [7.678, 5.021, 12.232], [5.619, 1.534, 15.347], [0.621, 7.326, 6.329], [3.913, 5.393, 9.763], [4.467, 6.808, 12.029], [5.493, 9.386, 10.123], [6.449, 10.023, 11.224], [2.228, 7.192, 6.118], [1.007, 9.347, 11.649], [4.264, 2.882, 6.28], [7.805, 0.562, 6.334], [8.265, 0.832, 7.879], [9.884, 2.629, 10.403], [5.972, 2.903, 10.012], [4.661, 4.143, 11.941], [6.435, 10.212, 6.33], [4.238, 3.925, 7.537], [1.133, 6.355, 11.704], [4.31, 6.599, 7.417], [0.973, 6.544, 10.103], [3.308, 7.849, 7.127], [0.043, 5.188, 17.251], [1.131, 7.842, 9.158], [8.544, 3.252, 9.757], [7.058, 3.302, 6.017], [8.642, 6.2, 12.579], [1.46, 7.888, 12.272], [5.545, 3.432, 5.4], [0.199, 7.421, 7.914], [9.918, 2.515, 12.011], [4.051, 5.244, 18.578], [4.497, 8.085, 18.572], [3.95, 3.281, 22.854], [0.068, 3.284, 24.328], [9.899, 1.153, 13.419], [8.122, 6.858, 19.013], [5.365, 5.036, 22.371], [2.836, 5.031, 22.566], [2.51, -0.22, 24.377], [8.091, 0.261, 13.283], [6.614, 1.53, 23.954], [7.985, 3.32, 19.235], [8.087, 5.031, 22.566], [6.614, 8.529, 23.955], [1.408, 10.15, 20.227], [4.498, -0.216, 20.527], [10.365, 9.477, 15.472], [7.759, 6.779, 24.378], [5.319, 3.284, 24.326], [5.363, 1.534, 22.369], [5.443, 5.087, 20.236], [1.365, 8.528, 23.956], [1.329, 3.39, 19.838], [6.96, 8.836, 19.14], [1.364, 5.03, 23.957], [3.951, 6.781, 22.856], [9.553, 6.758, 20.673], [6.111, 2.294, 12.694], [1.364, 1.53, 23.954], [0.069, -0.216, 24.328], [4.046, 3.416, 20.684], [9.202, 3.281, 22.854], [9.201, 6.782, 22.855], [0.068, 6.785, 24.33], [0.114, 1.535, 22.371], [-0.074, 6.688, 16.614], [9.97, 1.089, 18.44], [2.94, 3.433, 18.54], [6.134, 8.846, 16.971], [2.837, 8.53, 22.566], [7.724, -0.155, 17.036], [8.399, -0.212, 18.992], [7.76, -0.22, 24.377], [9.568, 5.146, 18.577], [0.546, 1.516, 20.153], [2.623, 1.487, 19.16], [2.509, 6.778, 24.379], [2.836, 1.532, 22.565], [7.116, 1.341, 19.358], [8.086, 8.531, 22.566], [6.18, 0.46, 13.861], [2.51, 3.28, 24.38], [5.024, -0.012, 17.74], [9.2, -0.218, 22.853], [2.508, -0.055, 16.49], [5.282, 1.805, 20.194], [9.401, -0.193, 20.757], [3.95, -0.218, 22.854], [5.318, -0.215, 24.327], [0.116, 5.035, 22.372], [8.087, 1.532, 22.564], [5.318, 6.784, 24.33], [0.31, 8.462, 20.244], [0.115, 8.534, 22.37], [9.505, 8.531, 18.73], [1.585, 4.973, 17.698], [6.615, 5.03, 23.956], [5.365, 8.534, 22.372], [4.212, 6.733, 20.806], [7.597, 4.253, 15.046], [7.76, 3.28, 24.379], [5.394, 8.312, 20.352], [9.57, 0.462, 16.453], [6.193, 1.572, 17.198], [3.12, -0.368, 18.51], [9.979, 4.085, 16.218], [1.088, 1.381, 14.457], [7.026, 5.044, 18.85], [8.282, 9.567, 11.648], [9.039, 1.917, 15.14], [1.748, 7.483, 19.282], [7.813, 7.129, 9.443], [10.264, 5.863, 12.377], [4.929, 2.642, 18.411], [8.554, 6.897, 14.043], [7.384, 7.219, 17.099], [6.73, 6.772, 20.51], [2.335, 5.33, 11.944], [2.34, 7.186, 15.029], [5.574, 5.93, 14.394], [3.01, 6.799, 17.702], [4.278, -0.009, 13.227], [9.413, 3.148, 20.63], [6.574, 3.372, 20.664], [7.274, 6.187, 15.413], [6.098, 9.158, 14.921], [4.643, 7.556, 16.267], [6.371, 4.266, 13.435], [4.404, 7.548, 14.188], [0.269, 7.666, 14.838], [0.096, 4.869, 20.377], [2.945, 1.462, 15.247]]}, "run_times": ["melt and quench of 2 cells with the learned potential PET-MAD, 64 runs (174 atoms): 2,159 to 5,844 s each on 4 vCPUs (AMD EPYC, Intel Xeon).", "r²SCAN relaxation, 128 runs (174 atoms): 508 to 2,954 s each on 16 vCPUs (AMD EPYC, Intel Xeon).", "HSE06 single point, 4 runs (174 atoms): 959 to 1,443 s each on 16 vCPUs (AMD EPYC)."]}